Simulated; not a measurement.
{"formula": "AlCr3VS8", "space_group": "R3m", "property": "magnetic ground state among collinear orders", "method": {"name": "r²SCAN", "program": "dft", "known_error": "On insulators without a U in our tests, it told rightly whether a magnet has a net moment or is an antiferromagnet in 124 of 135, missed measured ordered moments by 0.4 μB on average, and gave an order to 9 of 22 that really have none. Its competing phases and elements may have used one too. Put on one zero, their energies agreed within 0.13 meV per atom in nine of ten, but about one magnetic run in fifty ended in another state."}, "notes": ["The moments are spins alone, and a site's is that within a sphere whose radius is about 0.4 of its atom's shortest bond.", "A label such as S2 counts that element's sites, in the structure's order."], "caution": "Some of these results are doubtful; see the notes after them.", "values": {"magnetic_order": "antiferromagnetic", "kind_of_order_is_decided_in_this_method": true, "net_moment_μB_per_formula_unit": 0.0, "site_moments_μB": {"Cr": [2.61, -2.61, 2.54, -2.54], "V": [0.9, -0.9], "S2": [0.04, -0.04], "S3": [0.03, -0.03], "S4": [0.03, -0.03]}, "list_of_orders": [{"order": "the ground state's order (spins opposed in 2/3 of the Cr–V pairs at 3.10 Å, none of the Cr–Cr pairs at 3.65 Å and all of the Cr–V pairs at 3.83 Å)", "energy_meV_per_magnetic_atom": -32}, {"order": "spins opposed in all of the Cr–V pairs at 3.10 Å, 2/3 of the Cr–Cr pairs at 3.65 Å and 1/3 of the Cr–V pairs at 3.83 Å (0.7 μB on V)", "energy_meV_per_magnetic_atom": -27}, {"order": "parallel spins on Cr with V opposed (0.7 μB on V)", "energy_meV_per_magnetic_atom": -24}, {"order": "parallel spins on Cr with V opposed (0.6 μB on V)", "energy_meV_per_magnetic_atom": 0}]}, "structure": {"cell": {"a": 6.978, "c": 16.875}, "sites": [["Al", "3a", 0, 0, 0], ["Cr", "9b", 0.1568, 0.8432, 0.4587], ["V", "3a", 0, 0, 0.6041], ["S", "3a", 0, 0, 0.3776], ["S", "3a", 0, 0, 0.8659], ["S", "9b", 0.1547, 0.8453, 0.7087], ["S", "9b", 0.1701, 0.8299, 0.2054]], "relaxed_in": "r²SCAN", "starting_structure": "a calculated one, made by putting other elements into a structure from the Materials Project or the Crystallography Open Database and relaxing it with the learned potential PET-OMat"}, "ground_state": {"method": "r²SCAN", "program": "dft", "energy_above_hull_meV_per_atom": 6}, "notes_on_the_results": {"notes": ["By their coarse meshes of k-points, the list's energies can be several meV off.", "Spins are opposed in 2/3 of the Cr–V pairs at 3.10 Å and in 2/3 of the Cr–Cr pairs at 3.28 Å.", "This is the lowest state found from ten collinear starts. The list's distances and energies, per Cr or V atom, are from rougher runs with fewer k-points, on the structure relaxed from parallel spins. With the two compared states relaxed and with the full k-points, this state lies 18.8 meV per Cr or V atom below the state that is the list's zero. The list leaves out further states, from −21 up. In the list, the state at 0 is a metal.", "In its magnetic order, a distortion strains the crystal by up to 0.5% and shifts atoms by up to 0.03 Å, which is averaged out in the structure that is given. Before that averaging, V has 6 S at 2.25 to 2.58 Å.", "Without a U, the gap in r²SCAN of a compound with moments on an open d shell can be several times too narrow."]}}